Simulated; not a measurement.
{"formula": "SrCoZr2N4", "space_group": "Cmcm", "property": "effective masses", "method": {"name": "r²SCAN without spin–orbit coupling or phonons, as the bare bands' conductivity masses, averaged over each edge's carriers at 300 K", "program": "The DFT code and BoltzTraP2 26.3.1", "known_error": "We have no test on magnets, whose masses depend strongly on the functional."}, "notes": ["A carrier's mass is the harmonic mean over directions.", "The distance to the next band is the least at one k-point, among the states within 0.1 eV of the edge.", "The masses are averaged over magnetic domains.", "The moments are held in their order, which a real crystal may have lost at 300 K. Another order, even of nearly the same energy, can halve or double a heavy mass.", "The remaining notes are on the crystal's structure and ground state.", "r²SCAN can choose the wrong magnetic order, or give one to a crystal that really has none."], "caution": "Some of these results are doubtful; see the notes after them.", "values": {"electron_mass_mₑ": 1.3, "electron_masses_by_direction_mₑ": {"along a": 0.55, "along b": 2.7, "along c": 5.0}, "electron_density_of_states_mass_mₑ": 2.5, "effective_density_of_conduction_states_at_300_K_per_cm3": 1e+20, "distance_to_the_next_conduction_band_of_its_spin_eV": 0.0, "hole_mass_mₑ": 2.8, "hole_masses_by_direction_mₑ": {"along c": 1.5, "along b": 4.9, "along a": 5.3}, "hole_density_of_states_mass_mₑ": 6.3, "effective_density_of_valence_states_at_300_K_per_cm3": 3.9e+20, "distance_to_the_next_valence_band_of_its_spin_eV": 0.0}, "structure": {"cell": {"a": 3.299, "b": 11.179, "c": 11.262}, "sites": [["Sr", "4c", 0, 0.1014, 0.25], ["Co", "4c", 0, 0.8356, 0.25], ["Zr", "8f", 0, 0.3657, 0.0507], ["N", "4a", 0, 0, 0], ["N", "4c", 0, 0.4257, 0.25], ["N", "8f", 0, 0.2594, 0.607]], "relaxed_in": "r²SCAN", "starting_structure": "a calculated one from the Alexandria database"}, "ground_state": {"method": "r²SCAN", "program": "dft", "energy_above_hull_meV_per_atom": 0, "magnetic_order": "antiferromagnetic"}, "notes_on_the_results": {"notes": ["The gap of these bands, 0.45 eV, is well under HSE06's, 0.97, but HSE06 can overstate the gaps of such compounds, so either may be the nearer.", "The real crystal may be a metal, without these band edges.", "The magnetic cell is twice as large as the crystal's primitive cell. That folds the bands, so the next band can be the same one, brought from another wavevector.", "The remaining notes are on the crystal's structure and ground state.", "In its magnetic order, a distortion strains the crystal by up to 0.3% and shifts atoms by up to 0.03 Å, which is averaged out in the structure that is given.", "Without a U, the gap in r²SCAN of a compound with moments on an open d shell can be several times too narrow."]}, "run_times": {"this_property": ["r²SCAN single point with band energies, 7 runs (32 atoms, 100 k-points, spin-polarised): from 30 s (bands at 2 k-points) to 2.0 min (bands at 320 k-points) on 16 vCPUs (AMD EPYC), summing to 9.3 min.", "BoltzTraP2, band interpolation and Boltzmann transport (32 atoms, 18 bands, 648 irreducible k-points): 22 s on 4 vCPUs (AMD EPYC).", "Together these used 2.5 vCPU-hours."]}}